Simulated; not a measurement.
{"formula": "KLi2BiCl6", "space_group": "R-3", "property": "refractive index and optical absorption", "method": {"name": "r²SCAN+rVV10 by independent particles, moved to HSE06's gap, without excitons, local fields, phonons or spin–orbit coupling", "program": "dft", "known_error": "In our tests on 54 crystals with direct gaps over 1.2 eV, it missed the refractive index measured below the gap by 3% on average, while Abbe numbers were about a quarter too high, and absorption near the edge was often only half the measured."}, "notes": ["If p, d or f levels of Bi form a band edge, spin–orbit coupling mixes them, which can brighten a weak or forbidden transition, though not one that parity forbids, and can shrink the spread between polarisations.", "The onsets share the error of HSE06's gap. In our tests on 56 compounds of Tl, Pb or Bi, HSE06 without spin–orbit coupling missed the measured gap by 0.5 eV on average, and was usually too wide.", "Coordinates of k are in the reciprocal axes of the conventional cell.", "The remaining notes are on the crystal's structure and ground state.", "Without spin–orbit coupling, the gap in r²SCAN+rVV10 of a compound of Pb, Bi or Po can be far wider than the real one, as it is in PbTe and Bi₂Te₃.", "With spin–orbit coupling a gap in r²SCAN+rVV10 is usually too narrow, so it needn't be nearer the real one than the gap without."], "caution": "Some of these results are doubtful; see the notes after them.", "values": {"refractive_index_at_long_wavelengths": 1.78, "electronic_permittivity": 3.18, "refractive_index_at_589_nm": 1.83, "refractive_index_at_589_nm_by_polarisation": {"across c": 1.85, "along c": 1.79}, "birefringence_at_long_wavelengths": 0.047, "birefringence_at_589_nm": 0.053, "abbe_number": 24, "onset_of_direct_absorption_at_1_per_μm_eV": 4.84, "onset_above_band_gap_eV": 0.04, "onset_of_direct_absorption_at_10_per_μm_eV": 4.97, "direct_absorption_at_589_nm_per_μm": 0, "efficiency_of_an_ideal_solar_cell_0.5_μm_thick_by_direct_absorption_percent": 0.0}, "structure": {"cell": {"a": 6.572, "c": 22.239}, "sites": [["K", "3a", 0, 0, 0], ["Li", "6c", 0, 0, 0.1719], ["Bi", "3b", 0, 0, 0.5], ["Cl", "18f", -0.0007, 0.348, 0.5654]], "relaxed_in": "r²SCAN+rVV10", "starting_structure": "a calculated one from the Alexandria database"}, "ground_state": {"method": "r²SCAN+rVV10", "program": "dft", "energy_above_hull_meV_per_atom": 33, "magnetic_order": "none"}, "notes_on_the_results": {"notes": ["Every transition is moved up by 0.54 eV, which makes the least direct gap 4.84 eV, as in HSE06. The band gap in HSE06 is 4.80 eV, and without phonons nothing is absorbed between the two.", "The transition across r²SCAN+rVV10's least direct gap, at the zone-boundary point k = (0, 0, 1.5), is weak: its Kane energy 2|p|²/m is 0.99 eV, as a mean over polarisations (0.00 across c and 3.0 along c). The first transition at that point whose mean Kane energy is 1 eV or more lies 0.77 eV higher.", "Some polarisation reaches 1 per μm at 4.84 eV, and at 5.16 eV all of them do, a spread of 0.32 eV. By axis, it is first reached at 5.16 eV across c and 4.84 eV along c.", "Up to 12 eV, the mean ε₂, smoothed by 0.1 eV, has peaks of 7.2 at 5.5 eV, 5.6 at 6.5 eV, 4.8 at 7.0 eV and 4.9 at 11.0 eV.", "Spin–orbit coupling, which is left out, narrows the least direct gap by 0.92 eV, and may move the onsets by as much."]}, "run_times": {"this_property": ["HSE06 single point with band energies (10 atoms, 25 k-points, bands at 5 k-points): 23 s on 16 vCPUs (Intel Xeon).", "r²SCAN+rVV10 single point with independent-particle optics (10 atoms, 81 k-points, 86 bands, k·p interpolation between the k-points): 61 s on 4 vCPUs (Intel Xeon).", "r²SCAN+rVV10 single point with independent-particle optics (10 atoms, 81 k-points, 1 k-point for the optics, 25 empty bands): 44 s on 4 vCPUs (Intel Xeon).", "Together these used 13 vCPU-minutes."]}}